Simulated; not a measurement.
{"formula": "Ba2Ir3AgSn4", "space_group": "P-4m2", "property": "relaxed structure and formation energy", "method": {"name": "r²SCAN", "program": "our DFT code", "known_error": "On alloys and other crystals with few anions or none in our tests, it missed measured formation enthalpies by 0.05 eV per atom and volumes by 1.5% on average. Its competing phases and elements may have used any of our builds. Put on one zero, their energies agreed within 0.13 meV per atom in nine of ten, but about one magnetic run in fifty ended in another state."}, "notes": ["A learned potential took the relaxation's first steps, and DFT finished it. No distortion of lower symmetry was looked for, except any that an order of spins or orbitals brings, so the crystal may be unstable against one.", "The values with spin–orbit coupling rest on a further run, with no atom moved. All the others leave it out. In our tests on six compounds, our DFT code and VASP differed by 0.01 eV per atom on average in the coupling's effect on the formation energy.", "The hull is built from a list of measured and predicted phases of these elements, in the same method. Most of those were relaxed by a learned potential and then loosely by DFT, which in a few left the potential's cell as it was.", "In our tests the cohesive energies of 22 transition metals missed by 0.4 eV per atom on average, and a compound carries its elements' errors in proportion.", "The states at the Fermi level are averaged over about 0.1 eV.", "A label such as Ir1 counts that element's sites, in the structure's order.", "The formation energy is relative to bcc Ba, fcc Ir, fcc Ag and grey Sn.", "Our list of phases has no other structure of this formula, so none was compared.", "r²SCAN puts grey tin, the reference for Sn, about 0.1 eV per atom too far below white tin, the metal (against the real difference in Mehl et al., arXiv:2010.07168). So a metal's formation energy can be about 0.1 eV too high for each Sn atom, as our fit to measured intermetallics also finds, with a wide scatter. That changes its energy above the hull only where elemental Sn is a competing phase."], "structure": {"cell": {"a": 4.731, "c": 10.748}, "sites": [["Ba", "2g", 0, 0.5, 0.2481], ["Ir", "1a", 0, 0, 0], ["Ir", "2g", 0, 0.5, 0.6232], ["Ag", "1b", 0.5, 0.5, 0], ["Sn", "1c", 0.5, 0.5, 0.5], ["Sn", "1d", 0, 0, 0.5], ["Sn", "2g", 0, 0.5, 0.8711]], "relaxed_in": "r²SCAN", "before_relaxation": {"source": "a calculated one from the Alexandria database", "space_group": "P-4m2", "cell": {"a": 4.78, "c": 10.775}, "sites": [["Ba", "2g", 0, 0.5, 0.2483], ["Ir", "1a", 0, 0, 0], ["Ir", "2g", 0, 0.5, 0.6222], ["Ag", "1b", 0.5, 0.5, 0], ["Sn", "1c", 0.5, 0.5, 0.5], ["Sn", "1d", 0, 0, 0.5], ["Sn", "2g", 0, 0.5, 0.8713]]}}, "values": {"formation_energy_eV_per_atom": -0.44, "energy_above_hull_meV_per_atom": 55, "cohesive_energy_eV_per_atom": 4.58, "band_gap_eV": 0.0, "states_at_fermi_level_per_eV_per_atom": 0.7, "unenhanced_sommerfeld_coefficient_mJ_per_K2_per_mol_of_atoms": 1.64, "density_g_per_cm3": 9.9, "volume_Å3_per_atom": 24.06, "magnetic_order": "none", "formation_energy_with_spin_orbit_eV_per_atom": -0.43, "band_gap_with_spin_orbit_eV": 0.0, "states_at_fermi_level_with_spin_orbit_per_eV_per_atom": 0.7, "dimensions_of_bonding": 3, "is_polar": false, "nearest_neighbours_Å": {"Ir–Sn": 2.66, "Ag–Sn": 2.74, "Ba–Ir": 3.56}, "neighbours": {"Ba": "6 Ir (2 at 3.56 and 4 at 3.62 Å), 2 Ag at 3.56 Å and 8 Sn (4 at 3.58 and 4 at 3.60 Å) [1 more Sn at 4.05 Å]", "Ir1": "4 Sn at 2.74 Å, 4 Ag at 3.35 Å and 4 Ba at 3.56 Å", "Ir2": "5 Sn (1 at 2.66 and 4 at 2.71 Å) and 4 Ba at 3.62 Å", "Ag": "4 Sn at 2.74 Å, 4 Ir at 3.35 Å and 4 Ba at 3.56 Å", "Sn1 and Sn2": "4 Ir at 2.71 Å, 4 Sn at 3.35 Å and 4 Ba at 3.60 Å", "Sn3": "3 Ir (1 at 2.66 and 2 at 2.74 Å), 2 Ag at 2.74 Å and 4 Ba at 3.58 Å [1 more Ba at 4.05 Å]"}, "lowest_mixture_of_other_formulas": [{"formula": "Ba2Ir4Sn5", "space_group": "Cmcm", "share_of_atoms": 0.688, "formation_energy_eV_per_atom": -0.516, "structure_is_by_analogy": true}, {"formula": "Ba3Ir4Sn4", "space_group": "I-43m", "share_of_atoms": 0.138, "formation_energy_eV_per_atom": -0.55, "structure_is_by_analogy": true}, {"formula": "BaAgSn", "space_group": "Imm2", "share_of_atoms": 0.113, "formation_energy_eV_per_atom": -0.583, "structure_is_from": "OQMD"}, {"formula": "Ag", "share_of_atoms": 0.062}], "energy_above_that_mixture_meV_per_atom": 55}, "notes_on_the_results": {"notes": ["No lower state came from starting with parallel or opposed spins."]}, "run_times": {"relaxation_and_ground_state": ["The learned potential PET-MAD, first guess at the structure, which DFT may not use (10 atoms): 12 s on 4 vCPUs (AMD EPYC).", "Our DFT code, r²SCAN single point, 8 runs: from 15 s (10 atoms, 128 k-points, light settings) to 77 s (20 atoms, 64 k-points, spin-polarised, light settings) on 4 vCPUs (AMD EPYC), summing to 5.1 min.", "Our DFT code, r²SCAN single point (20 atoms, 64 k-points, spin-polarised, light settings): 23 s on 16 vCPUs (AMD EPYC).", "Our DFT code, r²SCAN relaxation (10 atoms, 192 k-points, 5 steps): 16 s on 16 vCPUs (AMD EPYC).", "Our DFT code, r²SCAN single point with band energies (10 atoms, 196 k-points, bands at 111 k-points): 21 s on 16 vCPUs (AMD EPYC).", "Our DFT code, r²SCAN single point with density of states (10 atoms, 72 k-points, 576-point k-mesh for the density of states): 37 s on 4 vCPUs (AMD EPYC).", "Our DFT code, r²SCAN+SOC single point with density of states (10 atoms, 72 k-points, 576-point k-mesh for the density of states): 34 s on 16 vCPUs (AMD EPYC).", "Together these used 49 vCPU-minutes."]}}